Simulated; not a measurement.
{"formula": "Ag2PSe4", "space_group": "Cmcm", "property": "lattice thermal conductivity", "of": {"temperature_K": 600}, "method": {"name": "the phonons' Boltzmann equation with three-phonon, four-phonon and isotope scattering but none by electrons, and wave-like tunnelling between branches, on forces from r²SCAN", "program": "The DFT code, phono3py 4.13 and FourPhonon 1.3, with our own scripts for the force constants", "known_error": "In our tests near 300 K, some in PBEsol, crystals that were too anharmonic for this method or had imaginary modes came out at 0.3 to 4 times the measured value."}, "notes": ["The crystal is taken as perfectly ordered, and any mixing of its elements on one kind of site, as in a solid solution, would usually lower the conductivity, and greatly if their masses differ widely.", "In r²SCAN the crystal has no gap, or one of under 0.1 eV. Heat that electrons carry, which is most of a good metal's, is left out, and so is their scattering of phonons. In our test, InAs, InSb and black phosphorus, whose calculated gaps are under 0.1 eV, came within 13% of their measured conductivities. Cu, TiC and θ-TaN came within 15% of the lattice's part in published calculations that have that scattering, but W was 4 times as high. Al was about 2 to 3.5 times as high as published even without it. TiN, HfN, TaC and NbC, which were checked for their high values, were 4 to 9 times as high as published lattice parts.", "An element's sites are numbered in the order in which the structure lists them.", "The supercells' electrons are smeared by 0.2 eV, which weakens any anomaly that comes from the Fermi surface.", "Wavevectors q are in the reciprocal axes of the conventional cell. After ≡ comes the shortest equivalent one."], "caution": "Some of these results are doubtful; see the notes after them.", "structure": {"cell": {"a": 7.322, "b": 12.549, "c": 7.362}, "sites": [["Ag", "8g", 0.2069, 0.1707, 0.25], ["P", "4c", 0, 0.878, 0.25], ["Se", "8f", 0, 0.2517, 0.5301], ["Se", "8g", 0.2436, 0.4626, 0.25]], "relaxed_in": "r²SCAN", "starting_structure": "a calculated one from the Alexandria database"}, "values": {"conductivity_W_per_m_K": null}, "ground_state": {"method": "r²SCAN", "program": "dft", "energy_above_hull_meV_per_atom": 102, "magnetic_order": "none"}, "notes_on_the_results": {"notes": ["The conductivity isn't settled, since in displacements as large as thermal motion's at 600 K the cubic forces are 35.1% of the harmonic ones, and we trust force constants of the lattice at rest only up to 30%. The fitted force constants give no imaginary phonon.", "Its phonons' widths are on average 49.1% of their frequencies, counting none as over 100%, where we trust this perturbation theory only up to 8%. Without four-phonon scattering, whose calculated rates are unsure once they are so high, the mean width would be 28.7%. The solution itself came to 0.28 W/(m K), as a mean over directions. That and the figures below may be far off, and count as no values. In our tests, crystals that were too anharmonic mostly came out at 0.4 to 0.9 times their measured conductivities, but CuI at 4 times. The force constants were fitted to the forces in 100 randomly displaced supercells, without the long-range forces of Born charges, which need a gap.", "By direction, the solution came to 0.27 W/(m K) along a, 0.30 along b and 0.26 along c.", "The heat capacity is 1.69 MJ/(m³ K). In displacements as large as classical thermal motion's, the cubic forces are 35% of the harmonic ones. The strongest bonds set that figure, which says little of a loosely held atom. Over all the modes, most of which carry little heat, the phonons' widths are on average 49.1% of their frequencies, and would be 28.7% without four-phonon scattering. Four-phonon collisions make 46% of the scattering of those that carry the heat.", "Half of the heat is carried by phonons below 25 cm⁻¹, and nine tenths below 118, in a spectrum that reaches 458 and whose widest gap runs from 228 to 320. Half is carried by free paths of over 0.54 nm, in modes that hold 1.5% of the heat capacity. Half is carried by phonons that are faster than 1.1 km/s, and half by those that live longer than 0.44 ps. These medians follow whichever modes still carry the heat, so more scattering can raise them.", "By frequency, in steps of 20 cm⁻¹ from zero, the shares of the heat are 42, 27, 10, 5, 2, 4, 3, 0 and 2%, with 4% above 180. By branch, counted from the lowest at each wavevector, the first 6 carry 18, 29, 9, 4, 6 and 3%, and the other 36 together 30%.", "These are the 8 modes with the largest shares of the heat on this mesh of 490 wavevectors, each with its number of equivalent wavevectors, its frequency, speed and lifetime, and their joint share: branch 2 at q = (0, 1/5, 0), ×2, 7 cm⁻¹, 1.2 km/s, 37 ps, 8.4%; branch 2 at q = (1/7, 1/5, 0), ×4, 13 cm⁻¹, 1.6 km/s, 8.6 ps, 6.9%; branch 1 at q = (0, 1/5, 0), ×2, 6 cm⁻¹, 1.1 km/s, 10 ps, 2.1%; branch 1 at q = (1/7, 0, 1/7), ×4, 11 cm⁻¹, 1.1 km/s, 4.6 ps, 2.0%; branch 2 at q = (1/7, 2/5, 0), ×4, 18 cm⁻¹, 1.5 km/s, 3.5 ps, 2.0%; branch 1 at q = (1/7, 1/5, 1/7), ×8, 14 cm⁻¹, 1.3 km/s, 1.9 ps, 1.9%; branch 2 at q = (1/7, 0, 0), ×2, 8 cm⁻¹, 1.3 km/s, 4.4 ps, 1.5%; branch 1 at q = (0, 1/5, 1/7), ×4, 10 cm⁻¹, 1.2 km/s, 2.8 ps, 1.3%. The modes nearest Γ also stand for the longer waves that the mesh misses, so their shares, and those of the lowest frequencies, depend on the mesh. The four-phonon rates are sampled at random, so the lifetime and share of a mode that is scattered mostly that way can be far off.", "It would be 30% higher without four-phonon scattering, the same with one isotope of each element, and the same by relaxation times, which treat every collision as resisting the flow. Tunnelling between modes gives 83% of it, or 0.23 W/(m K), which is left out of the shares of the heat above. In grains of 100 nm, whose walls scatter every phonon, it is 0.27 W/(m K), or 96% as much. That includes 0.23 W/(m K) of tunnelling, which was calculated again with the walls' scattering added to the modes' widths. Of the heat in those grains, tunnelling aside, half is carried below 27 cm⁻¹ and nine tenths below 120, and the lowest three branches carry 55%. With tunnelling, the conductivity within such a grain is 0.27 W/(m K) along a, 0.29 along b and 0.26 along c. Tunnelling isn't calculated again for the mean values without four-phonon scattering and with one isotope of each element, but is held at 0.23 W/(m K).", "By the fitted force constants, the lowest optical mode at Γ is 22 cm⁻¹, moving the atoms mostly along c, with 87% of its kinetic energy on Se (85% on Se2) and 13% on Ag; and the lowest mode of the waves that double the cell, at the zone-boundary point q = (1, 0, 0) ≡ (0, 1, 0), is 11 cm⁻¹, with 57% of its kinetic energy on Ag and 43% on Se (29% on Se1 and 14% on Se2). Under 40 cm⁻¹ the fit can be off by tens of cm⁻¹, and can hide a weak instability. A mode can be low because its atoms are heavy, so these shares needn't show which atom is held most loosely.", "At 600 K its phonons are strongly damped. Heat then also shifts their frequencies, which is left out, and can change the value by a third or more.", "In its harmonic spectrum, by frozen waves, a mode at Γ or on the zone's boundary is too soft, beside the calculation's noise, to be sure of its frequency or that it's real."]}, "run_times": {"this_property": ["Drawing of randomly displaced supercells: 2 s on 4 vCPUs (AMD EPYC).", "r²SCAN single point, 104 runs: from 25 s (42 atoms, 24 k-points) to 2.2 min (70 atoms, 48 k-points) on 16 vCPUs, summing to 2.0 h.", "phono3py and FourPhonon, phonon Boltzmann transport with three-phonon scattering and randomly sampled four-phonon processes, after a fit of force constants to given forces (14 atoms, 490 three-phonon q-points): 3.5 min on 16 vCPUs (AMD EPYC).", "Together these used 33 vCPU-hours."]}}